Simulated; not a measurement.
{"reaction": "GeH3(NEt2) → GeH3 + NEt2", "what": "Loss of NEt2 from (diethylamino)germane as a radical, in the gas", "ligands": {"NEt2": "diethylamido"}, "about": "Each species is calculated as one uncharged molecule in vacuum, in its lowest form found, whatever its form in a real solid, liquid or vapour. Molecules are chosen to fill series, and some have never been made.", "series": ["Loss of NEt2 from MH3(NEt2) as a radical, in the gas", "Loss of X from GeH3X as a radical, in the gas", "Loss of NEt2 from Ge(NEt2)Z3 as a radical, in the gas"], "method": {"program": "The DFT code, in Gaussian basis sets, with all electrons and scalar relativity (X2C).", "structures": "Shapes, conformers and spins were searched with the learned potential OrbMol-v2. The lowest few of each spin were then relaxed in PBE0-D3(BJ), which also gave the harmonic vibrations. That used x2c-TZVPPall on C and H, and the energies' basis on other atoms.", "energies": "Single points on those structures, each with a search for lower electronic states, in x2c-TZVPPall (quadruple zeta from K on) with added diffuse functions, and with no counterpoise correction. Open shells are unrestricted, and so is a singlet where that lowers it. Each species has the spin that is lowest in ωB97M-V, which is the main method. ωB97M(2) is a double hybrid.", "CCSD(T)": "On restricted Hartree–Fock orbitals, in x2c-TZVPPall, plus MP2's change on going to x2c-QZVPPall with added diffuse functions. Hf to Hg instead have cc-pwCVTZ-PP and cc-pwCVQZ-PP, with core potentials. The valence is correlated, with any shells just under it, and the rest is frozen. It isn't extrapolated to a complete basis.", "thermal_terms": "An ideal gas at 1 bar, of rigid rotors with PBE0-D3(BJ)'s unscaled harmonic vibrations. The entropy of modes under about 100 cm⁻¹ is damped by Grimme's formula. Only one conformer counts, so entropies and free energies of floppy molecules are rough. All the methods share these terms, and the spin–orbit shift.", "charges_and_bond_orders": "Intrinsic charges and spin populations come from the DFT code's own form of intrinsic atomic orbitals, and bond orders are Wiberg–Mayer indices in similar orbitals.", "spin_orbit_coupling": "Only degenerate radicals' first-order lowering is counted, from their PBE0 orbitals, or for a free atom from the DFT code's built-in PBE atom."}, "check_against_measurements": "This reaction counts as unchecked, as the check had too few cases like it. On 36 measured main-group bond enthalpies (nearly all to H, halogens or alkyls, and none of them to Ga or In), ωB97M-V is off by a mean of 10 kJ/mol (3.1%), and passes the marks that were set beforehand.", "check_of_the_search": "Of 139 random reactions that were searched again, with 2.5 times the effort and other random starts, 0 of 263 species and 2 of 32 saddles came out over 4 kJ/mol lower. The largest fall in a barrier was 41 kJ/mol (13%). The reaction enthalpies moved by a mean of 0.1 kJ/mol (0.04%). That leaves out 1 whose repeat hadn't ended.", "products_less_reactants": {"enthalpy_at_298_K_kJ_per_mol": {"ωB97M-V": 285.3, "PBE0-D3(BJ)": 274.8, "r²SCAN-D4": 259.7, "ωB97M(2)": 297.0, "CCSD(T)": 296.3}, "agreement": "The 5 values agree on its sign. They span 37 kJ/mol, or 13% of ωB97M-V's.", "its_parts_kJ_per_mol": {"ωB97M-V electronic energy": 301.4, "spin–orbit shift": 0.0, "PBE0-D3(BJ) zero-point energy": -20.9, "heating to 298 K": 4.7}, "PBE0-D3(BJ)_entropy_at_298_K_J_per_mol_K": 170, "ωB97M-V_Gibbs_energy_at_1_bar_kJ_per_mol": {"298 K": 235, "500 K": 200, "700 K": 166}, "D3(BJ)_dispersion's_part_of_PBE0's_value_kJ_per_mol": 14.5}, "the_broken_bond_in_PBE0-D3(BJ)": {"ligand": "NEt2", "distances_Å": {"Ge–N": 1.84}, "bond_order": 0.88, "relaxed_force_constant_N_per_m": 317, "ligand's_intrinsic_charge_e": -0.3, "ligand's_Bader_charge_e": -0.52, "electronic_energy_to_part_the_unrelaxed_fragments_kJ_per_mol": 302, "their_relaxation_afterwards_kJ_per_mol": {"the rest": -1, "the ligand": -12}}, "ceilings_on_the_rate": {"method": "A rough ceiling, as no path was searched: the equilibrium constant, times the rate at which the two products would rejoin if every collision of hard spheres 5 Å across did so, and at most kT/h. A barrier to rejoining, a change of spin or the need to line up makes the real rate lower, perhaps by powers of ten. It's the forward rate alone, in the high-pressure limit, so a small molecule at a reactor's pressure can be far slower, and a surface far faster. The rates aren't checked against measurements, and an error of 10 kJ/mol changes one 8-fold at 300 °C. The methods share their entropies, whose error can be tenfold too, and isn't in the spread.", "200 °C": {"log10_of_the_rate_per_s": {"ωB97M-V": -12.8, "PBE0-D3(BJ)": -11.6, "r²SCAN-D4": -10.0, "ωB97M(2)": -14.1, "CCSD(T)": -14.0}, "spread_across_methods_in_powers_of_ten": 4.1, "in_ωB97M-V": {"set_by": "the products' parting", "ΔH_kJ_per_mol": 285, "log10_of_the_prefactor_of_exp(−ΔH/RT)_per_s": 18.7}}, "300 °C": {"log10_of_the_rate_per_s": {"ωB97M-V": -7.3, "PBE0-D3(BJ)": -6.4, "r²SCAN-D4": -5.0, "ωB97M(2)": -8.4, "CCSD(T)": -8.3}, "spread_across_methods_in_powers_of_ten": 3.4, "in_ωB97M-V": {"set_by": "the products' parting", "ΔH_kJ_per_mol": 284, "log10_of_the_prefactor_of_exp(−ΔH/RT)_per_s": 18.6}}, "400 °C": {"log10_of_the_rate_per_s": {"ωB97M-V": -3.5, "PBE0-D3(BJ)": -2.7, "r²SCAN-D4": -1.5, "ωB97M(2)": -4.4, "CCSD(T)": -4.4}, "spread_across_methods_in_powers_of_ten": 2.9, "in_ωB97M-V": {"set_by": "the products' parting", "ΔH_kJ_per_mol": 283, "log10_of_the_prefactor_of_exp(−ΔH/RT)_per_s": 18.5}}}, "species": [{"species": "GeH3(NEt2)", "name": "(diethylamino)germane", "formula": "C4H13GeN", "spin": "singlet", "starts_relaxed": {"by the learned potential": 32, "by DFT, until clearly higher": 3}, "in_PBE0-D3(BJ)": {"bonds_to_the_centre": [{"ligand": "H", "count": 2, "distances_Å": {"Ge–H": 1.527}, "bond_order": 0.96, "relaxed_force_constant_N_per_m": 270, "ligand's_intrinsic_charge_e": -0.09}, {"ligand": "H", "count": 1, "distances_Å": {"Ge–H": 1.54}, "bond_order": 0.92, "relaxed_force_constant_N_per_m": 251, "ligand's_intrinsic_charge_e": -0.12}, {"ligand": "NEt2", "count": 1, "distances_Å": {"Ge–N": 1.84}, "bond_order": 0.88, "relaxed_force_constant_N_per_m": 317, "ligand's_intrinsic_charge_e": -0.3}], "angles_degrees": {"H–Ge–H": [108, 110], "H–Ge–N": [106, 110, 113]}, "centre's_charge_e": {"intrinsic": 0.6, "Bader": 1.59}, "dipole_moment_D": 0.65, "highest_filled_level_eV": -6.12, "orbital_gap_eV": 5.89, "zero_point_energy_kJ_per_mol": 426.0, "entropy_at_298_K_J_per_mol_K": 396, "strongest_harmonic_infrared_bands_[cm⁻¹,km/mol]": [[848, 166], [2084, 142], [2156, 219], [2949, 69], [3115, 71]], "atoms_Å": "Ge 0.000 0.000 0.000; H -0.654 -0.087 -1.378; H 1.057 1.120 0.009; H -1.046 0.317 1.066; C 1.079 -1.275 2.728; C 1.650 -1.798 1.425; N 0.729 -1.660 0.314; C 1.114 -2.419 -0.862; C 2.374 -1.949 -1.579; H 0.925 -0.193 2.699; H 0.120 -1.746 2.947; H 1.766 -1.480 3.550; H 1.870 -2.867 1.536; H 2.618 -1.305 1.239; H 0.276 -2.409 -1.564; H 1.243 -3.465 -0.555; H 3.247 -1.985 -0.926; H 2.263 -0.922 -1.935; H 2.581 -2.582 -2.445"}}, {"species": "GeH3", "name": "germanium trihydride", "formula": "H3Ge", "spin": "doublet", "⟨S²⟩_in_ωB97M-V": 0.751, "starts_relaxed": {"by the learned potential": 16, "by DFT, until clearly higher": 3}, "in_PBE0-D3(BJ)": {"bonds_to_the_centre": [{"ligand": "H", "count": 3, "distances_Å": {"Ge–H": 1.531}, "bond_order": 0.98, "relaxed_force_constant_N_per_m": 261, "ligand's_intrinsic_charge_e": -0.07}], "angles_degrees": {"H–Ge–H": [111]}, "centre's_charge_e": {"intrinsic": 0.21, "Bader": 0.98}, "centre's_intrinsic_spin_population": 0.97, "dipole_moment_D": 0.02, "highest_filled_level_eV": -6.28, "orbital_gap_eV": 3.5, "zero_point_energy_kJ_per_mol": 52.6, "entropy_at_298_K_J_per_mol_K": 230, "strongest_harmonic_infrared_bands_[cm⁻¹,km/mol]": [[697, 41], [858, 100], [2096, 14], [2142, 283]], "atoms_Å": "Ge 0.000 0.000 0.000; H -1.111 -0.764 -0.724; H 1.319 -0.076 -0.774; H -0.406 1.453 0.260"}}, {"species": "NEt2", "name": "diethylaminyl radical", "formula": "C4H10N", "smiles": "CC[N]CC", "spin": "doublet", "⟨S²⟩_in_ωB97M-V": 0.754}], "run_times": ["search over shapes, conformers and spins, with the learned potential OrbMol-v2, 3 runs (4 to 19 atoms): 13 to 123 s each on 4 vCPUs (AMD EPYC, Intel Xeon).", "PBE0-D3(BJ) relaxations and vibrations, in the DFT code (19 atoms): 231 s on 8 vCPUs (AMD EPYC).", "single points in four functionals, with PBE0's charges and bond orders, in the DFT code (19 atoms): 115 s on 8 vCPUs (AMD EPYC).", "PBE0-D3(BJ) relaxations and vibrations, in the DFT code, 2 runs (4 to 15 atoms): 29 to 48 s each on 4 vCPUs (AMD EPYC).", "single points in four functionals, with PBE0's charges and bond orders, in the DFT code, 2 runs (4 to 15 atoms): 13 to 64 s each on 4 vCPUs (AMD EPYC).", "CCSD(T) in a triple-zeta basis, and MP2 in a quadruple-zeta one, in the DFT code, 2 runs (15 to 19 atoms): 129 to 236 s each on 16 vCPUs (AMD EPYC).", "CCSD(T) in a triple-zeta basis, and MP2 in a quadruple-zeta one, in the DFT code (4 atoms): 5 s on 4 vCPUs (AMD EPYC).", "PBE0-D3(BJ) single points of the two unrelaxed fragments, in the DFT code (15 atoms): 11 s on 4 vCPUs (AMD EPYC)."]}